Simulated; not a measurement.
{"formula": "Cs2BaIn2I6", "space_group": "C2/m", "property": "orbital make-up of the electronic states", "method": {"name": "r²SCAN+rVV10, with Löwdin's projections of the states", "program": "our DFT code", "known_error": "In our tests on 61 crystals, our DFT code and VASP agreed within 0.05 eV on a centre and 1 point on a share nine times in ten, but another choice of orbitals often changes a share by 10 to 60% of itself, and typically moves a centre by 0.1 eV, or by 0.3 for an early metal's d and 0.7 for a metal's p."}, "notes": ["Our DFT code projects the states on free atoms' orbitals, made orthogonal by Löwdin's method, and our own script averages over energy, so counts and shares are approximate.", "A shell's centre is the mean energy of the middle 80% of its filled states, over all its element's atoms, and its marks are the means around their 10% and 90% points. Its count includes its share of the bonds, so a formally empty shell has one too.", "Energies are from the valence-band top, and states are counted down to −17 eV. A shell may have gaps between its marks, so its centre is a mean and needn't be a level. Weight in a distant band can pull a mark far out, and the centre too.", "The shares of the highest filled and the lowest empty state are means over any states that are degenerate with them. Those within 0.3 eV can differ, since a flatter band nearby can outweigh that state.", "The rest of the states lies in shells that aren't named, such as most elements' outer s, or in no orbital, as between the atoms. Most metals' empty p shells aren't projected on, so their neighbours' counts and shares take in part of that weight.", "The empty d shell of Ba is projected on for the shares, and not for the counts.", "The empty d shell of Cs isn't projected on, so the other atoms' shares take in part of that weight.", "The d shell of Ba is wide enough to take in part of the neighbours' states, so its weight in the filled states can be too high.", "These states are calculated without spin–orbit coupling, which would split Ba 5p, Cs 5p, I 5p and In 5p.", "The remaining notes are on the crystal's structure and ground state.", "The gap of a halide in r²SCAN+rVV10 is typically 25 to 35% too narrow, by our tests."], "structure": {"cell": {"a": 16.162, "b": 8.671, "c": 8.53, "beta": 108.37}, "sites": [["Cs", "4i", 0.287, 0, 0.8029], ["Ba", "2a", 0, 0, 0], ["In", "4i", 0.3963, 0, 0.4443], ["I", "4i", 0.189, 0, 0.3261], ["I", "8j", 0.0969, 0.2574, 0.815]], "relaxed_in": "r²SCAN+rVV10", "starting_structure": "a calculated one from the Alexandria database"}, "values": {"filled_shells": {"Cs 5p": {"electrons_per_atom": 6.0, "centre_eV": -8.02, "lower_mark_eV": -8.1, "upper_mark_eV": -8.0}, "Ba 5p": {"electrons_per_atom": 6.0, "centre_eV": -12.88, "lower_mark_eV": -13.1, "upper_mark_eV": -11.7}, "In 5s": {"electrons_per_atom": 1.7, "centre_eV": -2.99, "lower_mark_eV": -5.2, "upper_mark_eV": -0.1}, "In 5p": {"electrons_per_atom": 1.2, "centre_eV": null, "lower_mark_eV": null, "upper_mark_eV": -0.5}, "I 5p": {"electrons_per_atom": 5.6, "centre_eV": -1.66, "lower_mark_eV": -2.8, "upper_mark_eV": -0.9}}, "shares_within_0.3_eV_of_the_valence_band_top_percent": {"In 5s": 42, "I 5p": 40, "In 5p": 12, "Ba 5d": 3, "the rest": 4}, "shares_within_0.3_eV_of_the_conduction_band_bottom_percent": {"In 5p": 59, "I 5p": 11, "Ba 5d": 8, "In 5s": 4, "the rest": 18}, "shares_of_the_highest_filled_state_percent": {"I 5p": 44, "In 5s": 41, "In 5p": 12, "the rest": 3}, "shares_of_the_lowest_empty_state_percent": {"In 5p": 53, "Ba 5d": 15, "I 5p": 6, "In 5s": 3, "the rest": 23}}, "ground_state": {"method": "r²SCAN+rVV10", "program": "our DFT code", "energy_above_hull_meV_per_atom": 110, "magnetic_order": "none"}, "notes_on_the_results": {"notes": ["Part of In 5p lies far down, among the s bands, which pull its lower mark down to −11.8 eV, and can pull its centre too, which comes out at −3.29 eV, so neither is given as a value.", "The highest energy at which Cs 5p holds most of the states is −7.94 eV, and the next band begins 3.00 eV above that. The highest energy at which Ba 5p holds most of the states is −12.94 eV, and the next band begins 0.80 eV above that."]}, "run_times": {"this_property": ["Our DFT code, r²SCAN+rVV10 single point with density of states, 2 runs (11 atoms, 48 k-points, 448-point k-mesh for the density of states): 73 to 74 s each on 16 vCPUs (Intel Xeon).", "Of these, the runs added for the analysis of the shells (methods run: r²SCAN+rVV10) used 19 vCPU-minutes.", "Of these, the runs added for the analysis of the band edges (methods run: r²SCAN+rVV10) used 20 vCPU-minutes.", "A calculation may also rest on runs that weren't added for it."]}}